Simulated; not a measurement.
{"formula": "Gd2VO4(AsO4)", "space_group": "I-4m2", "property": "band gap", "method": {"name": "HSE06, without phonons or spin–orbit coupling", "program": "dft", "known_error": "In our tests on 35 oxides of early transition metals to which it gave over 4 eV, HSE06's gap was always wider than the measured one, mostly an edge of absorption, by 1.0 eV on average."}, "notes": ["HSE06 with spin–orbit coupling isn't set up here for magnets.", "The remaining notes are on the crystal's structure and ground state.", "r²SCAN can choose the wrong magnetic order, or give one to a crystal that really has none."], "caution": "The crystal's structure or ground state is in some doubt; see the notes after the results.", "values": {"band_gap_eV": 5.05, "gap_type": "direct", "valence_top_at": "Γ", "conduction_bottom_at": "Γ", "least_direct_gap_eV": 5.05, "band_gap_with_spin_orbit_eV": null}, "structure": {"cell": {"a": 7.185, "c": 6.351}, "sites": [["Gd", "2a", 0, 0, 0], ["Gd", "2c", 0, 0.5, 0.25], ["V", "2b", 0, 0, 0.5], ["As", "2d", 0, 0.5, 0.75], ["O", "8i", 0.1822, 0, 0.6726], ["O", "8i", 0.32, 0, 0.079]], "relaxed_in": "r²SCAN", "starting_structure": "a calculated one, made by putting other elements into a structure from the Materials Project or the Crystallography Open Database and relaxing it with the learned potential PET-OMat"}, "ground_state": {"method": "r²SCAN", "program": "dft", "energy_above_hull_meV_per_atom": 0, "band_gap_eV": 3.83, "magnetic_order": "ferrimagnetic", "kind_of_order_is_decided_in_this_method": false}, "notes_on_the_results": {"notes": ["Both edges belong to the spin of the negative moments.", "The remaining notes are on the crystal's structure and ground state.", "The magnetic order is undecided, since the lowest states are too close to rank with confidence. Its opposed Gd moments are equal, as in an antiferromagnet, and it counts as ferrimagnetic only because no symmetry relates their sites."]}, "run_times": {"this_property": ["HSE06 single point (12 atoms, 32 k-points, spin-polarised): 47 s on 16 vCPUs (Intel Xeon Platinum 8259CL)."]}}